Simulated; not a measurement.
{"formula": "Sr(NO3)2", "space_group": "Pa-3", "property": "point defect", "of": {"defect": "S on O's site"}, "method": {"name": "HSE06 supercell at one k-point, with the atoms held where r²SCAN left them after a search in PBEsol, and corrected for its size", "program": "VASP 6.6.1, with our DFT code for the band gap and the permittivities, and pydefect 0.10.1 for the correction"}, "notes": ["An electron that might trap itself beside it wasn't sought. Only the nearest neighbours are listed, so longer bonds may be left out.", "The remaining notes are on the crystal's structure and ground state.", "The gap in r²SCAN is typically 20 to 30% too narrow, by our tests."], "caution": "Some of these results are doubtful; see the notes after them.", "structure": {"cell": {"a": 7.767}, "sites": [["Sr", "4a", 0, 0, 0], ["N", "8c", 0.3412, 0.3412, 0.3412], ["O", "24d", 0.0273, 0.7296, 0.7806]], "relaxed_in": "r²SCAN", "starting_structure": "a measured one from the Crystallography Open Database"}, "values": {"host_band_gap_eV": 5.88, "stable_charges": null, "transition_levels": [{"charges": "+2/0", "above_valence_band_eV": 1.11, "below_conduction_band_eV": 4.77}, {"charges": "0/-1", "above_valence_band_eV": null, "below_conduction_band_eV": null}]}, "ground_state": {"method": "r²SCAN", "program": "our DFT code", "energy_above_hull_meV_per_atom": 0, "magnetic_order": "none"}, "notes_on_the_results": {"notes": ["Charges from +2 to −2 were calculated, in a supercell of 72 atoms whose images lie 11.0 Å apart. There, at one mean-value k-point, away from Γ, VASP relaxed 18 defect structures with PBEsol, and then, with r²SCAN, the best at each charge that the defect held. A relaxation stops, often at its first step in the second functional, once it is predicted to gain under 4 meV more in the first or 8 meV in the second, and that gain is counted. One that runs out of steps may have up to 50 meV left. The size correction (after Kumagai and Oba) uses a static permittivity of 5.6.", "VASP then ran HSE06 on five of the defect's structures and on the perfect cell, with the atoms held. Those are the states that were stable in r²SCAN or might become so, and the hybrid hasn't tested any other charge. The valence-band top is the perfect cell's highest level, moved by r²SCAN's step from its k-point to the true top, and the gap of 5.9 eV is HSE06's by our DFT code.", "The study in r²SCAN has these doubts. At a charge of −1, but for the move of the conduction-band bottom to HSE06's, electrons are bound hardly more deeply than in the perfect crystal, if at all, and may lie on the host. So that charge isn't counted. Whether a charge more negative than 0 is stable isn't known, since that turns on an energy that this method can't give. The hybrid ran only on its structures, so a level beside a charge of −1 isn't settled here either.", "As the Fermi level rises through the gap, the defect's charge seems to go from +2 to 0, then −1. (+2/0) lies 1.11 eV above the valence-band top and 4.77 eV below the conduction-band bottom. It takes more than one electron at once, but there the charge +1 lies 0.03 eV higher, so near that a negative U isn't shown. (0/−1) isn't settled, and came out 5.34 eV above the valence-band top and 0.54 eV below the conduction-band bottom.", "Counting from the valence-band top, the study from r²SCAN's energies, in the same gap, has (+2/0) at 1.21 eV; (0/−1) at 5.21 eV. Not all of that study's levels are settled.", "At a charge of 0, it has 1 N at 1.65 Å, where O had 1 N at 1.25 Å, and lies 0.3 Å off the site. At a charge of −1, with one unpaired electron and 57% of the atoms' spin on one N, it has 1 N at 1.68 Å, where O had 1 N at 1.25 Å, and lies 0.5 Å off the site. At a charge of +2, it has 1 O at 1.54 Å and 1 N at 1.87 Å, where O had 1 N at 1.25 Å, and lies 0.9 Å off the site, and one O atom has moved 1.3 Å off its site.", "At a charge of −2, HSE06 leaves a force of 0.9 eV/Å, net of any in the perfect cell, on an atom of a localised state that misses being stable by 0.31 eV, so that state might gain up to some tenths of an eV by relaxing.", "HSE06 often makes so wide a gap too narrow, by a few tenths of an eV or, in the widest, by over 2 eV, so levels may lie further from one edge or both than is given, and one just inside the true gap may be missed."], "on_the_method": {"known_error": "This sort of defect wasn't checked systematically, but donors' levels deeper than 0.1 eV were 0.3 eV from measured ones on average, and anion vacancies' 0.5 eV."}}, "run_times": {"this_property": ["Our DFT code, r²SCAN single point (36 atoms, 3×3×3 k-mesh): 7 s on 4 vCPUs (Intel Xeon 6975P-C).", "Our DFT code, HSE06 single point (36 atoms, 3×3×3 k-mesh): 44 s on 16 vCPUs (AMD EPYC).", "Our DFT code, HSE06 single point with band energies (36 atoms, 3×3×3 k-mesh, bands at 1 k-point): 76 s on 16 vCPUs (AMD EPYC).", "Our DFT code, r²SCAN single point with band energies (36 atoms, 54 k-points, bands at 4 k-points): 16 s on 4 vCPUs (AMD EPYC).", "Our DFT code, r²SCAN DFPT Γ-point phonons, permittivity and Born charges with their ground state (36 atoms, 3×3×3 k-mesh, further k-points of its own for the field's response): 47 s on 16 vCPUs (AMD EPYC).", "pydefect, finite-size charge corrections, 21 runs: 2 to 3 s each on 4 vCPUs, summing to 49 s.", "Its runs, timed or not, include those on the perfect crystal, and the semilocal search for the defect's structures."]}}